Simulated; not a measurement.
{"formula": "ScZrSb2", "space_group": "I4_1/amd", "property": "orbital make-up of the electronic states", "method": {"name": "r²SCAN+rVV10, with Löwdin's projections of the states", "program": "our DFT code", "known_error": "In our tests on 61 crystals, our DFT code and VASP agreed within 0.05 eV on a centre and 1 point on a share nine times in ten, but another choice of orbitals often changes a share by 10 to 60% of itself, and typically moves a centre by 0.1 eV, or by 0.3 for an early metal's d and 0.7 for a metal's p."}, "notes": ["Our DFT code projects the states on free atoms' orbitals, made orthogonal by Löwdin's method, and our own script averages over energy, so counts and shares are approximate.", "A shell's centre is the mean energy of the middle 80% of its filled states, over all its element's atoms, and its marks are the means around their 10% and 90% points. Its count includes its share of the bonds, so a formally empty shell has one too.", "Energies are from the Fermi level, and states are counted down to −17 eV. A shell may have gaps between its marks, so its centre is a mean and needn't be a level. Weight in a distant band can pull a mark far out, and the centre too.", "Densities of states are of both spins, and are converged to about 5%, except beside narrow peaks and in dips. Those at the Fermi level are averaged over about 0.1 eV, so beside a steep edge they take in its tail.", "The rest of the states lies in shells that aren't named, such as most elements' outer s, or in no orbital, as between the atoms. Most metals' empty p shells aren't projected on, so their neighbours' counts and shares take in part of that weight.", "The d shell of Sc is wide enough to take in part of the neighbours' states, so its weight in the filled states and at the Fermi level can be too high.", "These states are calculated without spin–orbit coupling, which would split Sb 5p."], "values": {"filled_shells": {"Sc 3d": {"electrons_per_atom": 1.9, "centre_eV": -2.62, "lower_mark_eV": null, "upper_mark_eV": -0.7}, "Zr 4d": {"electrons_per_atom": 3.1, "centre_eV": -2.79, "lower_mark_eV": null, "upper_mark_eV": -0.4}, "Sb 5s": {"electrons_per_atom": 1.6, "centre_eV": -10.03, "lower_mark_eV": -10.8, "upper_mark_eV": -8.7}, "Sb 5p": {"electrons_per_atom": 3.9, "centre_eV": -3.26, "lower_mark_eV": -4.8, "upper_mark_eV": -1.8}}, "states_at_the_fermi_level_per_eV_per_atom": 0.48, "mean_states_per_eV_per_atom_in_ranges_from_the_fermi_level": {"−1.5 to 0 eV": 0.24, "−0.3 to 0 eV": 0.43, "0 to 0.3 eV": 0.46, "0 to 1.5 eV": 0.99}, "shares_at_the_fermi_level_percent": {"Zr 4d": 58, "Sc 3d": 24, "Sb 5p": 12, "Sb 5s": 1, "the rest": 5}, "states_at_the_fermi_level_per_eV_per_atom_of_its_element": {"Sc 3d": 0.46, "Zr 4d": 1.12, "Sb 5s": 0.006, "Sb 5p": 0.11}}, "structure": {"origin_choice": 2, "cell": {"a": 5.827, "c": 11.689}, "sites": [["Sc", "4a", 0, 0.75, 0.125], ["Zr", "4b", 0, 0.25, 0.375], ["Sb", "8e", 0, 0.25, 0.1236]], "relaxed_in": "r²SCAN+rVV10", "starting_structure": "a calculated one from the Alexandria database"}, "ground_state": {"method": "r²SCAN+rVV10", "program": "our DFT code", "energy_above_hull_meV_per_atom": 53, "magnetic_order": "none"}, "notes_on_the_results": {"notes": ["Part of Sc 3d lies far down, among the s bands, which pull its lower mark down to −6.7 eV, so that isn't given as a value.", "Part of Zr 4d lies far down, among the s bands, which pull its lower mark down to −6.8 eV, so that isn't given as a value.", "Within 1.5 eV of the Fermi level the density of states, per eV and atom and averaged over about 0.1 eV, is highest (1.95) at the upper end of that range. Within 1.5 eV of the Fermi level it is lowest (0.14) at −0.95 eV."]}, "run_times": {"this_property": ["Our DFT code, r²SCAN+rVV10 single point with density of states (8 atoms, 7×7×7 k-mesh, 13×13×13 k-mesh for the density of states): 13 s on 16 vCPUs (AMD EPYC)."]}}